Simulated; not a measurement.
{"formula": "CdGaAsS", "space_group": "R3m", "property": "Raman spectrum", "method": {"name": "harmonic modes at Γ, from force constants, Born charges and Raman tensors by perturbation theory in r²SCAN, with Placzek's formula for a powder's areas at 532 nm and 300 K, off resonance", "program": "The DFT code, with our own scripts for the modes, their symmetries and their areas", "known_error": "In our tests on 40 insulators, half of 110 measured Raman lines were met within 1.4%, and nine in ten within 7%; the line of largest area was the one that is measured strongest in 8 of 10 crystals (whose spectra we took from memory), and no efficiency was set against a measured one."}, "notes": ["Strongest means of largest area. Widths aren't calculated, and a narrow line may stand taller.", "Only a few kinds of bond are examined in naming a mode's motion, so it may also stretch others."], "caution": "Some of these results are doubtful; see the notes after them.", "values": {"lines_allowed_by_symmetry": 6, "strongest_line_cm-1": 257, "strongest_line_percent_of_area": 60, "strongest_line_efficiency_1e-9_per_cm_per_sr": 2600, "total_efficiency_1e-9_per_cm_per_sr": 4300, "lines": [{"frequency_cm-1": 52, "symmetry": "E", "area_percent_of_strongest": 12, "kinetic_energy_and_motion": "Cd 44%, As 25%, Ga 24%"}, {"frequency_cm-1": 170, "symmetry": "A1", "area_percent_of_strongest": 10, "kinetic_energy_and_motion": "Cd 56%, Ga 32%"}, {"frequency_cm-1": 225, "symmetry": "A1", "area_percent_of_strongest": 22, "kinetic_energy_and_motion": "As 70%, Ga 23%"}, {"frequency_cm-1": 235, "symmetry": "E", "area_percent_of_strongest": 22, "kinetic_energy_and_motion": "S 83%, Cd 17%"}, {"frequency_cm-1": 257, "symmetry": "E", "area_percent_of_strongest": 100, "kinetic_energy_and_motion": "Ga 51%, As 49%; stretches Ga–As"}, {"frequency_cm-1": 312, "symmetry": "A1", "area_percent_of_strongest": "<1", "kinetic_energy_and_motion": "S 78%, Ga 21%; stretches Ga–S"}], "optical_modes_by_where_symmetry_allows_them": {"Raman and infrared": "3A1 + 3E"}, "mean_electronic_permittivity": 8.44}, "structure": {"cell": {"a": 4.05, "c": 20.212}, "sites": [["Cd", "3a", 0, 0, 0], ["Ga", "3a", 0, 0, 0.4996], ["As", "3a", 0, 0, 0.8709], ["S", "3a", 0, 0, 0.3844]], "relaxed_in": "r²SCAN", "starting_structure": "a calculated one, made by putting other elements into a structure from the Materials Project or the Crystallography Open Database and relaxing it with the learned potential PET-OMat"}, "ground_state": {"method": "r²SCAN", "program": "dft", "energy_above_hull_meV_per_atom": 12, "magnetic_order": "none"}, "notes_on_the_results": {"notes": ["With a least direct gap of only 1.00 eV in r²SCAN, the Raman strengths are rough, and in our test a gap of 1.2 eV gave ZnO the wrong strongest line. They grow fast as a gap narrows, so any error in the gap shows in them, and a laser of 2.33 eV that is near the real gap, or above it, gives other strengths, by resonance.", "Polar modes are given at their transverse frequencies, with only the Raman area that is scattered within about 15 cm⁻¹ of those. Their longitudinal and oblique waves scatter at other frequencies, up to 355 cm⁻¹, and are left out of the lines, the total and the shares.", "A separate calculation of its harmonic spectrum, by frozen waves, found no imaginary mode at its own wavevectors.", "The remaining notes are on the crystal's structure and ground state.", "At its size, the gap in r²SCAN is typically 20 to 40% too narrow, by our tests, and can be under half the real one."]}, "run_times": {"this_property": ["r²SCAN DFPT Γ-point phonons, permittivity and Born charges with their ground state (4 atoms, 256 k-points, further k-points of its own for the field's response): 25 s on 16 vCPUs (AMD EPYC).", "r²SCAN DFPT Raman tensors and χ⁽²⁾ with their ground state (4 atoms, 6×6×6 k-mesh, 12×12×12 k-mesh for the density and further k-points of its own for the field's response): 2.2 min on 16 vCPUs (AMD EPYC).", "Together these used 42 vCPU-minutes."]}}